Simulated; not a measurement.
{"formula": "CuZn", "space_group": "Pm-3m", "property": "the elastic constants, and the bulk, shear and Young's moduli, in HSE06+D3", "method": {"name": "small strains in HSE06, starting from the crystal as relaxed in HSE06+D3", "program": "dft", "run_in": "HSE06+D3", "as_run": ["The DFT code strained the relaxed crystal in HSE06+D3. Its stresses are corrected for a coarse k-mesh by runs of r²SCAN+rVV10. r²SCAN has next to no gap there, so that correction is rough."], "in_general": "The crystal is relaxed in HSE06, with D3 dispersion if its ground state is in HSE06+D3 or has layers, chains or molecules, and strained slightly along each independent direction, in its magnetic order. Each cell's atoms are relaxed on a coarse k-mesh, and r²SCAN's change of stress on a fine one corrects for that, except in magnetic, correlated or nearly gapless insulators. The moduli are Hill's means at 0 K. The DFT code relaxes the crystal and each strained cell's atoms, and gives the stresses. Our own scripts combine them and fit the constants."}, "caution": "Some of these results are doubtful; see the notes after them.", "structure": {"cell": {"a": 2.896}, "sites": [["Cu", "1a", 0, 0, 0], ["Zn", "1b", 0.5, 0.5, 0.5]], "relaxed_in": "HSE06+D3", "starting_structure": "a measured one from the Crystallography Open Database"}, "values": {"bulk_modulus_in_HSE06+D3_in_GPa": 137, "shear_modulus_in_HSE06+D3_in_GPa": 49, "Young's_modulus_in_HSE06+D3_in_GPa": 132}, "notes_on_the_results": {"notes": ["The DFT code strained the relaxed crystal in HSE06+D3. Its stresses are corrected for a coarse k-mesh by runs of r²SCAN+rVV10. r²SCAN has next to no gap there, so that correction is rough.", "Elastic constants in GPa (atoms relaxed under strains of about 2%): C₁₁ = 153, C₁₂ = 129, C₄₄ = 114.", "A polycrystal, by Hill's mean: bulk modulus 137 GPa, shear modulus 49.1 GPa, Young's modulus 132 GPa, Poisson's ratio 0.34. The crystal is so anisotropic that the mean is only a rough guide, since Reuss's and Voigt's bounds put the shear modulus between 25.2 and 73.0 GPa.", "With 2,916 k-points on the coarse mesh in place of 2,048, the bulk and shear moduli are 137 and 50.7 GPa, and single strains' stiffnesses move by up to 14%.", "Held at the hybrid's lattice and not its own, and with its atoms relaxed, r²SCAN+rVV10 gives a bulk modulus of 149 GPa and a shear modulus of 43.7 GPa."], "on_the_method": {"caveats": ["With 2,916 k-points on the coarse mesh in place of 2,048, the bulk and shear moduli are 137 and 50.7 GPa, and single strains' stiffnesses move by up to 14%."]}}, "run_times": {"this_calculation": ["r²SCAN+rVV10 relaxation in a fixed cell for the elastic constants, 3 runs (2 atoms, 28×28×28 k-mesh, 1 step): 5 to 17 s each on 16 vCPUs (AMD EPYC), summing to 38 s.", "HSE06+D3 relaxation in a fixed cell for the elastic constants, 2 runs (2 atoms, 2,048 k-points, 1 step): 60 to 75 s each on 16 vCPUs (AMD EPYC).", "r²SCAN+rVV10 single point for the elastic constants, 4 runs (2 atoms): from 7 s to 10 s (both of those: 2,916 k-points) on 4 vCPUs (Intel Xeon), summing to 33 s.", "r²SCAN+rVV10 single point for the elastic constants, 2 runs (2 atoms, 28×28×28 k-mesh): 10 to 19 s each on 16 vCPUs.", "HSE06+D3 single point for the elastic constants, 2 runs (2 atoms, 2,916 k-points): 2.5 to 3.0 min each on 16 vCPUs (AMD EPYC).", "Together these used 2.4 vCPU-hours."]}}